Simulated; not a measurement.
{"material": "amorphous SiO₂/largely crystalline HfO₂ with an oxide layer of 75% Al and 25% Ti", "family": "dipole layers between amorphous silica and largely crystalline hafnia", "design": {"dopant": "Al", "codopant": "Ti", "share": 25}, "added_cations_1e14_per_cm2": {"Al": 5.44, "Ti": 1.81}, "method": "Learned potentials made this structure. NEP89 quenched the two films, and PET-MAD relaxed them, and then, with every mass set to 25 u, melted the middle of the stack at 5000 K, held it at 3200 K for 4.5 ps, cooled it to 1400 K in 9 ps and then to 100 K, and relaxed it. r²SCAN at 500 eV (PAW, Γ point, dipole correction) then relaxed it for up to 12 steps, towards 0.12 eV/Å. Atoms tagged 0 stayed where the potentials put them, and those tagged 2 moved as one body. The undoped stacks' and crystalline oxides' values were calculated beforehand in the DFT code, with the same PAW files. A threshold shift is the vacuum step of a blank, which is the same stack with a layer of HfO₂, less this stack's.", "check_against_measurements": "This method missed its check: for six elements, differences between mean shifts were 0.32 V off, where 0.25 was allowed and predicting no change gives 0.44. That supports a large change's direction, and not its size. The other quantities are unchecked. Measured with Al alone, in other stacks: +40 mV for each 10¹⁴/cm² (Suarez-Segovia et al., IEEE Electron Device Letters), and +0.12 V for 0.56 nm of its oxide (Zheng et al., IEEE Transactions on Electron Devices, 2022). Measured with Ti alone, in other stacks: about +0.25 V for 1 nm of its oxide (Maeng et al., Applied Physics Letters 96, 082905, 2010).", "limits": "There is no silicon channel, gate metal or fixed charge, and the layer was put at the interface by hand. The potentials have no explicit long-range electrostatics. PET-MAD's energies favour large dipoles more than r²SCAN's do, so it probably exaggerates differences between layers. The slab's free faces can set its gap. The melt's height is fixed by an assumed volume for each oxide, which the added thickness mostly repeats.", "note": "This is one small glass. Its step scatters from glass to glass by 0.6 to 1.2 V, depending on the layer, so only the mean of many is a prediction. A state's shares are as the DFT code divides it among the atoms, and another division would give other shares.", "zero_of_the_shifts": "The blank only adds HfO₂ to HfO₂, which should shift nothing, yet its vacuum step lies 0.26 ± 0.05 V from that of the stack with no layer, for an unknown cause. So the zero of these shifts is unsure by about that much, and those from the blank were mostly more negative than the measured ones.", "threshold_shift_of_all_cells_V": {"mean": 0.167, "standard_error": 0.069, "cells": 128, "mean_from_the_stack_with_no_layer": 0.431}, "r2SCAN": {"vacuum_step_hafnia_less_silica_eV": -1.276, "slab_gap_eV": 3.786, "highest_filled_state_shares": {"O": 0.95, "Si": 0.0, "Hf": 0.04, "Al": 0.01, "Ti": 0.0}, "lowest_empty_state_shares": {"O": 0.22, "Si": 0.0, "Hf": 0.05, "Al": 0.0, "Ti": 0.73}, "threshold_shift_V": 0.542, "largest_force_left_eV_per_angstrom": 0.065, "dopants": {"Al": {"effective_coordination_number": 4.02, "oxygen_bond_angstrom": 1.782, "share_of_its_oxygens_on_Si": 0.55, "share_of_its_oxygens_on_Hf": 0.5}, "Ti": {"effective_coordination_number": 4.01, "oxygen_bond_angstrom": 1.873, "share_of_its_oxygens_on_Si": 0.4, "share_of_its_oxygens_on_Hf": 0.6}}, "Si_O_Si_bridges": 40, "oxygens_on_one_Si": 16, "O_O_bonds": 0}, "structure_from_the_learned_potentials": {"cell_angstrom": [10.5, 10.5, 29.0], "elements": "O O Si O O O O O O O Si O O O Si Si O O Si Si O O Si Si O O Si O Si Si O Si Si Si Si Si O Si Si O Si O Si O O O O O Si O O O O O O Si O O O O O O O Si O O Si O O O O O O Hf Hf Hf O O O Hf O O O O O Hf O O O Hf Hf Hf O O O Hf O O O O O Hf O O O O O O O Hf O O O O Hf O Hf O O Hf Hf O O O Hf O O O O O Hf O Hf Hf Hf Hf O Hf O O O Hf O Hf Al Al O O O O O Ti O Al O Al O Al Ti O O O O Al O", "tags": "101000101101001011110110100000111000111111111010111100001000001000010111221122212111221111121222212112122121221211111212211122222221111211122221111111111111111111111", "positions_angstrom": [[8.775, 9.001, 10.31], [10.096, 2.97, 6.391], [2.04, 10.091, 11.305], [10.276, 7.886, 8.514], [8.275, 9.634, 7.871], [0.673, 5.413, 7.633], [8.575, 5.21, 10.561], [6.567, 9.819, 5.726], [1.224, 6.503, 10.098], [3.262, 0.657, 10.972], [7.968, 6.648, 6.74], [2.765, 5.297, 19.109], [10.433, 0.871, 7.936], [6.603, 4.826, 8.732], [5.104, 8.642, 14.036], [10.237, 1.318, 6.381], [6.786, 4.049, 15.62], [8.958, 10.025, 13.074], [0.008, 10.311, 13.648], [2.035, 4.216, 11.911], [8.426, 7.992, 5.884], [3.139, 3.368, 11.099], [7.905, 3.034, 14.97], [3.906, 7.888, 8.29], [2.655, 5.833, 12.087], [9.047, 0.356, 5.757], [1.273, 0.52, 8.767], [5.052, 3.951, 6.91], [8.095, 9.594, 6.258], [8.754, 8.41, 8.823], [6.609, 3.616, 11.086], [5.384, 7.756, 11.036], [3.226, 2.091, 10.1], [2.573, 0.771, 6.227], [4.541, 2.48, 7.361], [5.128, 10.182, 6.391], [6.501, 9.358, 13.843], [7.614, 2.542, 11.834], [1.605, 7.091, 11.53], [6.369, 8.952, 11.195], [6.946, 5.019, 10.308], [4.679, 7.66, 12.624], [3.165, 3.573, 14.617], [0.611, 4.238, 11.149], [1.985, 3.694, 13.438], [2.347, 10.496, 7.662], [7.772, 3.06, 13.358], [4.578, 6.407, 8.141], [9.66, 3.979, 10.403], [9.088, 2.671, 11.138], [6.055, 6.275, 10.868], [1.082, 0.132, 12.491], [7.896, 7.128, 8.309], [5.435, 1.147, 7.073], [3.135, 2.264, 6.565], [9.962, 4.317, 7.353], [2.375, 8.526, 11.62], [4.354, 2.448, 8.968], [2.32, 7.533, 8.051], [6.473, 6.124, 6.383], [8.878, 5.3, 6.63], [1.109, 0.936, 5.546], [4.287, 8.143, 9.874], [0.96, 6.769, 8.527], [9.624, 3.639, 8.8], [4.681, 8.892, 7.276], [5.628, 5.337, 7.534], [1.793, 1.953, 9.35], [3.78, 10.468, 5.467], [9.35, 3.591, 15.494], [4.211, 4.786, 14.277], [1.127, 9.984, 9.964], [5.564, 5.567, 21.522], [6.818, 2.065, 23.104], [0.455, 10.425, 16.522], [10.408, 9.056, 19.388], [8.287, 5.569, 21.709], [5.564, 2.066, 21.522], [5.526, 0.316, 23.478], [5.328, 1.995, 19.277], [5.525, 7.322, 23.478], [9.74, 1.165, 17.515], [3.414, 8.506, 17.2], [2.449, 6.898, 14.69], [0.272, 3.818, 23.47], [9.403, 7.317, 21.997], [4.338, 0.207, 19.786], [9.588, 7.162, 19.842], [2.332, 0.542, 16.314], [0.925, 6.039, 18.961], [4.993, 5.626, 19.214], [6.82, 9.064, 23.104], [1.371, 10.162, 18.557], [3.039, 2.068, 21.718], [5.567, 9.062, 21.52], [9.401, 3.817, 21.996], [0.272, 0.317, 23.471], [7.122, 1.762, 18.614], [8.288, 9.066, 21.71], [8.275, 9.429, 15.905], [10.156, 6.447, 15.194], [4.151, 7.32, 22.008], [4.578, 5.866, 17.176], [7.968, 7.315, 23.527], [2.713, 3.817, 23.53], [7.27, 6.42, 17.324], [5.525, 3.82, 23.479], [6.549, 4.408, 18.95], [7.966, 3.817, 23.522], [1.563, 9.066, 23.103], [9.341, 3.89, 19.855], [0.271, 7.317, 23.471], [6.788, 6.878, 19.792], [1.809, 2.16, 19.263], [0.296, 4.729, 16.197], [9.592, 0.328, 19.944], [7.406, 0.294, 17.364], [0.314, 5.561, 21.514], [9.638, 5.834, 17.653], [1.565, 5.565, 23.102], [6.82, 5.567, 23.103], [10.099, 8.665, 17.417], [4.44, 7.679, 19.771], [1.623, 6.303, 17.066], [9.402, 0.318, 21.998], [3.036, 9.07, 21.718], [2.712, 0.318, 23.533], [3.037, 5.569, 21.716], [0.311, 2.065, 21.516], [7.968, 0.316, 23.525], [4.152, 0.318, 22.009], [1.64, 7.829, 19.513], [2.731, 3.46, 18.177], [3.094, 9.186, 18.947], [8.744, 7.405, 16.323], [4.153, 3.82, 22.006], [0.66, 3.924, 18.01], [10.364, 2.166, 19.237], [7.039, 9.422, 18.724], [0.313, 9.062, 21.516], [8.284, 2.066, 21.709], [1.565, 2.067, 23.102], [2.711, 7.317, 23.531], [8.147, 5.54, 19.143], [6.14, 8.487, 19.851], [3.779, 6.351, 13.64], [7.44, 6.706, 14.904], [7.217, 1.001, 11.697], [3.994, 9.741, 14.409], [4.297, 3.69, 19.855], [7.632, 1.423, 15.316], [6.25, 5.796, 15.85], [4.251, 2.289, 17.63], [3.225, 6.932, 16.444], [3.938, 2.169, 14.677], [7.788, 10.333, 14.468], [0.446, 7.118, 12.605], [0.804, 7.377, 14.278], [4.012, 0.629, 15.71], [10.378, 0.912, 14.791], [2.264, 3.834, 15.983], [4.884, 7.266, 14.978], [0.493, 9.065, 14.634], [7.811, 9.859, 11.483], [5.567, 0.186, 16.607]]}, "structure_after_r2SCAN": {"cell_angstrom": [10.5, 10.5, 29.0], "elements": "O O Si O O O O O O O Si O O O Si Si O O Si Si O O Si Si O O Si O Si Si O Si Si Si Si Si O Si Si O Si O Si O O O O O Si O O O O O O Si O O O O O O O Si O O Si O O O O O O Hf Hf Hf O O O Hf O O O O O Hf O O O Hf Hf Hf O O O Hf O O O O O Hf O O O O O O O Hf O O O O Hf O Hf O O Hf Hf O O O Hf O O O O O Hf O Hf Hf Hf Hf O Hf O O O Hf O Hf Al Al O O O O O Ti O Al O Al O Al Ti O O O O Al O", "tags": "101000101101001011110110100000111000111111111010111100001000001000010111221122212111221111121222212112122121221211111212211122222221111211122221111111111111111111111", "positions_angstrom": [[8.767, 8.976, 10.304], [10.096, 2.97, 6.391], [1.93, 10.079, 11.333], [10.276, 7.886, 8.514], [8.275, 9.634, 7.871], [0.673, 5.413, 7.633], [8.467, 5.16, 10.595], [6.567, 9.819, 5.726], [1.223, 6.453, 10.076], [3.155, 0.669, 11.028], [7.968, 6.648, 6.74], [2.277, 4.906, 18.96], [10.433, 0.871, 7.936], [6.603, 4.826, 8.732], [4.804, 8.557, 14.024], [10.237, 1.318, 6.381], [6.403, 3.734, 15.57], [8.726, 9.905, 13.015], [-0.221, 10.168, 13.597], [1.936, 4.179, 11.855], [8.426, 7.992, 5.884], [3.092, 3.39, 11.058], [7.535, 2.757, 14.897], [3.906, 7.888, 8.29], [2.527, 5.784, 12.089], [9.047, 0.356, 5.757], [1.273, 0.52, 8.767], [5.052, 3.951, 6.91], [8.095, 9.594, 6.258], [8.754, 8.41, 8.823], [6.48, 3.527, 11.002], [5.271, 7.653, 11.062], [3.206, 2.086, 10.098], [2.573, 0.771, 6.227], [4.541, 2.48, 7.361], [5.128, 10.182, 6.391], [6.185, 9.276, 13.793], [7.451, 2.418, 11.722], [1.508, 7.064, 11.512], [6.35, 8.758, 11.213], [6.848, 4.962, 10.322], [4.479, 7.571, 12.591], [2.945, 3.432, 14.576], [0.512, 4.197, 11.115], [1.833, 3.595, 13.353], [2.347, 10.496, 7.662], [7.419, 2.795, 13.289], [4.578, 6.407, 8.141], [9.555, 3.942, 10.403], [8.972, 2.646, 11.155], [5.885, 6.148, 10.893], [0.891, 0.046, 12.49], [7.896, 7.128, 8.309], [5.435, 1.147, 7.073], [3.135, 2.264, 6.565], [9.962, 4.317, 7.353], [2.255, 8.504, 11.625], [4.354, 2.448, 8.968], [2.32, 7.533, 8.051], [6.473, 6.124, 6.383], [8.878, 5.3, 6.63], [1.109, 0.936, 5.546], [4.228, 8.13, 9.882], [0.96, 6.769, 8.527], [9.624, 3.639, 8.8], [4.681, 8.892, 7.276], [5.628, 5.337, 7.534], [1.79, 1.957, 9.323], [3.78, 10.468, 5.467], [8.98, 3.341, 15.358], [4.007, 4.676, 14.31], [1.081, 9.989, 9.955], [5.022, 5.173, 21.352], [6.276, 1.671, 22.934], [0.124, 10.102, 16.454], [9.874, 8.664, 19.233], [7.745, 5.175, 21.539], [5.022, 1.672, 21.351], [4.984, -0.078, 23.308], [4.874, 1.606, 19.121], [4.983, 6.928, 23.308], [9.29, 0.784, 17.387], [2.892, 8.214, 17.118], [2.135, 6.663, 14.647], [-0.27, 3.424, 23.3], [8.861, 6.924, 21.826], [3.846, -0.166, 19.636], [9.049, 6.772, 19.675], [1.973, 0.321, 16.291], [0.422, 5.645, 18.845], [4.495, 5.243, 19.063], [6.279, 8.67, 22.934], [0.871, 9.81, 18.495], [2.497, 1.674, 21.548], [5.025, 8.669, 21.35], [8.859, 3.424, 21.826], [-0.27, -0.077, 23.301], [6.707, 1.385, 18.58], [7.746, 8.673, 21.54], [7.922, 9.112, 15.788], [9.818, 6.197, 15.013], [3.609, 6.926, 21.838], [4.128, 5.589, 17.05], [7.426, 6.922, 23.356], [2.171, 3.424, 23.36], [6.836, 6.147, 17.146], [4.983, 3.426, 23.309], [6.046, 4.039, 18.728], [7.424, 3.424, 23.352], [1.022, 8.672, 22.933], [8.844, 3.535, 19.666], [-0.271, 6.924, 23.301], [6.256, 6.476, 19.611], [1.304, 1.781, 19.119], [-0.063, 4.452, 16.037], [9.053, -0.057, 19.775], [7.062, -0.059, 17.318], [-0.227, 5.168, 21.344], [9.192, 5.483, 17.461], [1.023, 5.171, 22.932], [6.278, 5.174, 22.933], [9.702, 8.295, 17.262], [3.922, 7.291, 19.619], [1.16, 6.0, 16.973], [8.86, -0.076, 21.828], [2.494, 8.676, 21.548], [2.17, -0.076, 23.363], [2.495, 5.175, 21.546], [-0.231, 1.672, 21.346], [7.426, -0.078, 23.355], [3.611, -0.076, 21.839], [1.112, 7.438, 19.396], [2.254, 3.066, 18.045], [2.571, 8.815, 18.879], [8.339, 7.073, 16.137], [3.611, 3.426, 21.836], [0.214, 3.562, 17.823], [9.862, 1.795, 19.096], [6.634, 9.019, 18.622], [-0.228, 8.669, 21.346], [7.743, 1.673, 21.539], [1.024, 1.673, 22.932], [2.169, 6.924, 23.361], [7.644, 5.177, 18.924], [5.635, 8.097, 19.682], [3.567, 6.258, 13.644], [7.05, 6.329, 14.721], [7.088, 0.897, 11.435], [3.671, 9.635, 14.379], [3.801, 3.278, 19.681], [7.3, 1.165, 15.278], [5.826, 5.482, 15.684], [3.806, 1.916, 17.454], [2.757, 6.626, 16.415], [3.688, 2.019, 14.637], [7.533, 10.128, 14.408], [0.277, 7.044, 12.499], [0.504, 7.174, 14.202], [3.68, 0.505, 15.736], [10.095, 0.711, 14.779], [1.959, 3.63, 15.885], [4.589, 7.174, 14.933], [0.218, 8.871, 14.552], [7.709, 9.776, 11.406], [5.216, -0.101, 16.589]]}, "run_times": ["melt and quench of 2 cells with the learned potential PET-MAD, 64 runs (165 atoms): 2,324 to 6,083 s each on 4 vCPUs (AMD EPYC, Intel Xeon).", "r²SCAN relaxation, 128 runs (165 atoms): 109 to 715 s each on 16 vCPUs (AMD EPYC, Intel Xeon).", "HSE06 single point, 4 runs (165 atoms): 461 to 932 s each on 16 vCPUs (AMD EPYC, Intel Xeon)."]}